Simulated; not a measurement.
{"formula": "BaGaPaO5", "space_group": "C2/c", "property": "effective masses", "method": {"name": "r²SCAN without spin–orbit coupling or phonons, as the bare bands' conductivity masses, averaged over each edge's carriers at 300 K", "program": "The DFT code and BoltzTraP2 26.3.1"}, "notes": ["A carrier's mass is the harmonic mean over directions.", "The distance to the next band is the least at one k-point, among the states within 0.1 eV of the edge.", "A density-of-states mass gives the effective density of states at 300 K, and can lie under the conductivity mass where a band isn't parabolic.", "Values are capped at 50 mₑ. A heavier mass is only rough, and the interpolation's noise can make it far too light.", "In reality an actinide's 5f bands are much changed by spin–orbit coupling and by correlation, which are left out, so the figures for any edge that is made of them are only a rough guide.", "Coordinates of k are in the reciprocal axes of the conventional cell.", "The remaining notes are on the crystal's structure and ground state.", "Few compounds of Pa have been made, so a missing competing phase is likelier than usual.", "Where empty 5f levels set the gap, that in r²SCAN can be far narrower than a hybrid functional's, and we haven't tested it against measurement.", "With spin–orbit coupling a gap in r²SCAN is usually too narrow, so it needn't be nearer the real one than the gap without."], "caution": "Some of these results are doubtful; see the notes after them.", "values": {"electron_mass_mₑ": 36, "electron_masses_by_direction_mₑ": {"at 4° from c": 19, "at 4° from the normal to the bc plane": 44, "along b": "over 50"}, "electron_density_of_states_mass_mₑ": 22, "effective_density_of_conduction_states_at_300_K_per_cm3": 2.5e+21, "conduction_bottom_at": "zone-boundary point k = (0.5, 0.5, 0)", "distance_to_the_next_conduction_band_eV": 0.0, "hole_mass_mₑ": 2.4, "hole_masses_by_direction_mₑ": {"at 6° from [10−1]": 1.4, "along [101]": 2.2, "along b": 11}, "hole_density_of_states_mass_mₑ": 3.8, "effective_density_of_valence_states_at_300_K_per_cm3": 1.9e+20, "valence_top_at": "zone-boundary point k = (0, 1, 0)", "distance_to_the_next_valence_band_eV": 0.22}, "structure": {"cell": {"a": 7.31, "b": 9.894, "c": 7.99, "beta": 112.86}, "sites": [["Ba", "4e", 0, 0.3369, 0.25], ["Ga", "4e", 0, 0.6856, 0.25], ["Pa", "4a", 0, 0, 0], ["O", "4e", 0, 0.0746, 0.25], ["O", "8f", 0.095, 0.2045, 0.6121], ["O", "8f", 0.1911, 0.4323, 0.9035]], "relaxed_in": "r²SCAN", "starting_structure": "a calculated one from the Alexandria database"}, "ground_state": {"method": "r²SCAN", "program": "dft", "energy_above_hull_meV_per_atom": 36, "magnetic_order": "none"}, "notes_on_the_results": {"notes": ["Electrons, whose edge lies at the zone-boundary point k = (0.5, 0.5, 0): 19.0 mₑ at 4° from c, 44.0 at 4° from the normal to the bc plane and 130 along b, with a harmonic mean of 36.1. Their density-of-states mass, with all bands and valleys, is 21.7 mₑ. At the edge's own wavevector, the next band lies 0.11 eV higher. Among the states within 0.1 eV of the edge, that vertical distance falls to zero.", "With spin–orbit coupling the valence top is at Γ, so the holes' masses may differ from these."], "on_the_method": {"known_error": "We have no test on bands as narrow as its electrons', whose masses depend strongly on the functional, and whose real carriers often hop as small polarons."}}, "run_times": {"this_property": ["r²SCAN single point with band energies, 5 runs (16 atoms, 45 k-points): from 6 s (bands at 72 k-points) to 38 s (bands at 320 k-points) on 16 vCPUs, summing to 92 s.", "r²SCAN single point with band energies (16 atoms, 45 k-points, bands at 5 k-points): 10 s on 4 vCPUs (AMD EPYC).", "BoltzTraP2, band interpolation and Boltzmann transport (16 atoms, 8 bands, 584 irreducible k-points): 30 s on 4 vCPUs (Intel Xeon).", "Together these used 27 vCPU-minutes."]}}